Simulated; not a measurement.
{"formula": "K2MnHf3S8", "space_group": "R3m", "property": "refractive index and optical absorption", "method": {"name": "r²SCAN+rVV10 by independent particles, moved to HSE06's gap, without excitons, local fields, phonons or spin–orbit coupling", "program": "dft", "known_error": "We have no test on magnets, and in our tests on 54 other crystals with direct gaps over 1.2 eV, it missed the refractive index measured below the gap by 3% on average."}, "notes": ["In a magnet one shift for all transitions is crude, and those within an ion's own shell, which colour many such crystals, are missing.", "The onsets share the error of HSE06's gap. In our tests on eight chalcogenides of divalent manganese, HSE06 missed the measured gap by 0.3 eV on average, and was about 1 eV too narrow in the one oxide.", "The remaining notes are on the crystal's structure and ground state.", "Without a U, the gap in r²SCAN+rVV10 of a compound with moments on an open d shell can be several times too narrow.", "r²SCAN+rVV10 can choose the wrong magnetic order, or give one to a crystal that really has none."], "caution": "Some of these results are doubtful; see the notes after them.", "structure": {"cell": {"a": 7.359, "c": 23.472}, "sites": [["K", "3a", 0, 0, 0], ["K", "3a", 0, 0, 0.3487], ["Mn", "3a", 0, 0, 0.5043], ["Hf", "9b", 0.1642, 0.8358, 0.8322], ["S", "3a", 0, 0, 0.2242], ["S", "3a", 0, 0, 0.7695], ["S", "9b", 0.164, 0.836, 0.1059], ["S", "9b", 0.1706, 0.8294, 0.5606]], "relaxed_in": "r²SCAN+rVV10", "starting_structure": "a calculated one from the Alexandria database"}, "values": {"refractive_index_at_long_wavelengths": 2.32, "electronic_permittivity": 5.4, "refractive_index_at_589_nm": 2.54, "refractive_index_at_589_nm_by_polarisation": {"across c": 2.69, "along c": 2.23}, "birefringence_at_long_wavelengths": 0.283, "birefringence_at_589_nm": 0.471, "abbe_number": null, "onset_of_direct_absorption_at_1_per_μm_eV": 2.08, "onset_above_band_gap_eV": 0.27, "onset_of_direct_absorption_at_10_per_μm_eV": 3.14, "direct_absorption_at_589_nm_per_μm": 1.2, "efficiency_of_an_ideal_solar_cell_0.5_μm_thick_by_direct_absorption_percent": 16.2}, "ground_state": {"method": "r²SCAN+rVV10", "program": "dft", "energy_above_hull_meV_per_atom": 18, "magnetic_order": "antiferromagnetic"}, "notes_on_the_results": {"notes": ["Every transition is moved up by 0.85 eV, which makes the least direct gap 1.85 eV, as in HSE06. The band gap in HSE06 is 1.81 eV, and without phonons nothing is absorbed between the two.", "The transition across r²SCAN+rVV10's least direct gap is forbidden or nearly so: its Kane energy 2|p|²/m is under 0.01 eV. The first transition at that point whose mean Kane energy is 1 eV or more lies 0.81 eV higher.", "Some polarisation reaches 1 per μm at 2.05 eV, and at 3.16 eV all of them do, a spread of 1.11 eV. By axis, it is first reached at 2.05 eV across c and 3.15 eV along c. In between, the strongest absorption falls back to 1.8 per μm, at 2.21 eV.", "Up to 9 eV, the mean ε₂, smoothed by 0.1 eV, has peaks of 6.2 at 4.3 eV and 6.3 at 7.3 eV.", "Light of 589 nm lies above the direct gap, so the index there is the real part of a complex one, which we haven't tested and which can change fast with the wavelength. The mean index rises by 0.1733 from 656 to 486 nm, for an Abbe number of 8.9, which doesn't count, since the crystal absorbs at or near those wavelengths.", "Sunlight (AM1.5G) offers 19.5 mA/cm² above the band gap of 1.81 eV, of which a film 500 nm thick on a mirror, with no reflection at its front, absorbs 11.8. With only the radiative loss of a perfect absorber with that gap, a film's efficiency would be 16.2%.", "The order of its spins splits polarisations that the given structure makes alike, so the spread of the onsets is unsure, and the birefringence may owe something to that order."]}, "run_times": {"this_property": ["HSE06 single point with band energies (28 atoms, 15 k-points, bands at 5 k-points, spin-polarised): 3.6 min on 32 vCPUs (Intel Xeon).", "r²SCAN+rVV10 single point with independent-particle optics (28 atoms, 64 k-points, 331 bands, k·p interpolation between the k-points, spin-polarised): 9.8 min on 16 vCPUs (Intel Xeon).", "r²SCAN+rVV10 single point with independent-particle optics (28 atoms, 64 k-points, 1 k-point for the optics, 82 empty bands, spin-polarised): 83 s on 16 vCPUs (AMD EPYC).", "Together these used 4.9 vCPU-hours."]}}